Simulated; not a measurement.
{"formula": "Li2Pt(OH)6", "space_group": "P-3", "property": "electric field gradients and quadrupole couplings", "method": {"name": "r²SCAN+rVV10", "program": "dft", "known_error": "In our tests on 74 crystals, 83 quadrupole couplings of various elements lay typically 10% from the measured ones, and within 25% four times in five, though small ones can be far off."}, "notes": ["The gradients are for atoms at rest. Vzz is the tensor's principal value of largest size. A coupling is the size of eQVzz/h, for the isotope's tabulated quadrupole moment Q (Stone, IAEA, INDC(NDS)-0833, 2021).", "Spin–orbit coupling is left out, which can move the gradients at and beside Pt. In our tests it moved some heavy elements' by next to nothing, and Bi's in Bi₂Se₃ by over half.", "Our tests had no ²H. Where water or a CH₃, NH₃ or NH₄ group turns, a measured coupling is an average, and can be far smaller.", "The remaining notes are on the crystal's structure and ground state.", "In our tests on compounds of Rh, Ir, Pd, Pt or Au with oxygen or a halogen, the gap in r²SCAN+rVV10 was typically 30 to 50% narrower than HSE06's, which may itself be too wide."], "structure": {"cell": {"a": 5.315, "c": 4.45}, "sites": [["Li", "2d", "1/3", "2/3", 0.0447], ["Pt", "1a", 0, 0, 0], ["O", "6g", -0.0073, 0.3168, 0.2423], ["H", "6g", 0.138, 0.7743, 0.5879]], "relaxed_in": "r²SCAN+rVV10", "starting_structure": "a calculated one from the Materials Project"}, "values": {"sites": {"Li": {"Vzz_1e21_V_per_m2": 0.029, "asymmetry": 0.0, "Vzz_axis": "along c", "isotope": "7Li", "quadrupole_coupling_size_MHz": 0.028, "highest_NQR_line_MHz": 0.014}, "Pt": {"Vzz_1e21_V_per_m2": null}, "O": {"Vzz_1e21_V_per_m2": -12.7, "asymmetry": 0.77, "isotope": "17O", "quadrupole_coupling_size_MHz": 7.85, "highest_NQR_line_MHz": 2.15}, "H": {"Vzz_1e21_V_per_m2": 3.68, "asymmetry": 0.08, "isotope": "2H", "quadrupole_coupling_size_MHz": 0.254, "highest_NQR_line_MHz": 0.196}}}, "ground_state": {"method": "r²SCAN+rVV10", "program": "dft", "energy_above_hull_meV_per_atom": 0, "magnetic_order": "none"}, "notes_on_the_results": {"notes": ["In 10²¹ V/m², Vzz comes out as +1.92 (asymmetry 0.00) at Pt. That isn't given as a value, since it's what is left of large parts that cancel, on which our codes have disagreed."]}, "run_times": {"this_property": ["r²SCAN+rVV10 single point with electric field gradients (15 atoms, 384 k-points): 5 s on 16 vCPUs (AMD EPYC)."]}}